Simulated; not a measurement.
{"formula": "Ti2MoFe", "space_group": "Pmma", "property": "relaxed structure and formation energy", "method": {"name": "r²SCAN", "program": "dft", "known_error": "On magnetic metals in our tests, it missed measured formation enthalpies by 0.08 eV per atom and volumes by 2% on average. Its competing phases and elements may have used any of our builds. Put on one zero, their energies agreed within 0.13 meV per atom in nine of ten, but about one magnetic run in fifty ended in another state."}, "notes": ["A learned potential took the relaxation's first steps, and DFT finished it. No distortion of lower symmetry was looked for, except any that an order of spins or orbitals brings, so the crystal may be unstable against one.", "The hull is built from a list of measured and predicted phases of these elements, in the same method. Most of those were relaxed by a learned potential and then loosely by DFT, which in a few left the potential's cell as it was.", "In our tests the cohesive energies of 22 transition metals missed by 0.4 eV per atom on average, and a compound carries its elements' errors in proportion.", "The states at the Fermi level are averaged over about 0.1 eV.", "A label such as Ti1 counts that element's sites, in the structure's order.", "The formation energy is relative to ω-Ti (lower in r²SCAN than its usual form), bcc Mo and ferromagnetic bcc Fe.", "r²SCAN puts the magnetic metals Cr, Fe and Co too low in energy beside many of their compounds, so one that has been made can seem unstable, most of all where that element is among its competing phases. In our tests, the formation energies of CoSb, Co₂P, Zr₂Co, HfCo₂, FeGe, FeSi and Cr₃Si lay about 0.1 to 0.2 eV per atom above measured ones, but those of Pt's alloys with Cr or Fe (CrPt₃, FePt, FePt₃ and Fe₃Pt) lay about as far below.", "r²SCAN can give a metal moments that are too large, or that the real one lacks, and can choose the wrong order."], "structure": {"cell": {"a": 4.302, "b": 3.092, "c": 8.805}, "sites": [["Ti", "2e", 0.25, 0, 0.1148], ["Ti", "2e", 0.25, 0, 0.6344], ["Mo", "2f", 0.25, 0.5, 0.3707], ["Fe", "2f", 0.25, 0.5, 0.8813]], "relaxed_in": "r²SCAN", "before_relaxation": {"source": "a calculated one from the Alexandria database", "space_group": "Pmma", "cell": {"a": 4.35, "b": 3.027, "c": 8.77}, "sites": [["Ti", "2e", 0.25, 0, 0.1117], ["Ti", "2e", 0.25, 0, 0.6389], ["Mo", "2f", 0.25, 0.5, 0.3713], ["Fe", "2f", 0.25, 0.5, 0.8822]]}}, "values": {"formation_energy_eV_per_atom": -0.088, "energy_above_hull_meV_per_atom": 86, "cohesive_energy_eV_per_atom": 5.0, "band_gap_eV": 0.0, "states_at_fermi_level_per_eV_per_atom": 0.99, "unenhanced_sommerfeld_coefficient_mJ_per_K2_per_mol_of_atoms": 2.32, "density_g_per_cm3": 7.02, "volume_Å3_per_atom": 14.64, "magnetic_order": "antiferromagnetic", "kind_of_order_is_decided_in_this_method": true, "net_moment_μB_per_formula_unit": 0.0, "dimensions_of_bonding": 3, "is_polar": false, "nearest_neighbours_Å": {"Ti–Fe": 2.57, "Ti–Mo": 2.65}, "neighbours": {"Ti1": "6 Fe (2 at 2.57 and 4 at 2.65 Å), 2 Mo at 2.73 Å and 6 Ti (2 at 2.95, 2 at 3.08 and 2 at 3.09 Å)", "Ti2": "6 Mo (4 at 2.65 and 2 at 2.79 Å), 2 Fe at 2.67 Å and 6 Ti (2 at 3.08, 2 at 3.09 and 2 at 3.20 Å)", "Mo": "8 Ti (4 at 2.65, 2 at 2.73 and 2 at 2.79 Å), 2 Fe at 3.09 Å and 4 Mo (2 at 3.09 and 2 at 3.13 Å)", "Fe": "8 Ti (2 at 2.57, 4 at 2.65 and 2 at 2.67 Å), 4 Fe (2 at 3.00 and 2 at 3.09 Å) and 2 Mo at 3.09 Å"}, "lowest_mixture_of_other_formulas": [{"formula": "TiFe", "space_group": "Pm-3m", "share_of_atoms": 0.5, "formation_energy_eV_per_atom": -0.228, "structure_is_from": "the Materials Project"}, {"formula": "Ti3Mo2", "space_group": "R-3m", "share_of_atoms": 0.312, "formation_energy_eV_per_atom": -0.101, "structure_is_by_analogy": true}, {"formula": "TiMo2", "space_group": "I4/mmm", "share_of_atoms": 0.188, "formation_energy_eV_per_atom": -0.147, "structure_is_from": "OQMD"}], "energy_above_that_mixture_meV_per_atom": 86}, "notes_on_the_results": {"notes": ["Another structure of this formula, one built by analogy with a form of Ti₂MoNi, in space group Fm-3m, lies 18 meV per atom above the crystal."]}, "run_times": {"relaxation_and_ground_state": ["The learned potential PET-OMat, first guess at the structure, which DFT may not use (8 atoms): 7 s on 4 vCPUs (AMD EPYC).", "r²SCAN single point, 5 runs (spin-polarised): from 27 s (8 atoms, 80 k-points) to 6.0 min (8 atoms, 288 k-points, light settings) on 4 vCPUs (Intel Xeon), summing to 15 min.", "r²SCAN single point, 2 runs (16 atoms, spin-polarised, light settings): 38 s (140 k-points) and 87 s (144 k-points) on 16 vCPUs.", "r²SCAN relaxation, 4 runs: from 8 s (8 atoms, 324 k-points, 6 steps) to 71 s (16 atoms, 196 k-points, spin-polarised, 7 steps) on 16 vCPUs, summing to 2.1 min.", "r²SCAN single point, 12 runs (light settings): from 11 s (8 atoms, 288 k-points) to 52 s (16 atoms, 128 k-points, spin-polarised) on 4 vCPUs (Intel Xeon), summing to 6.0 min.", "r²SCAN single point, 13 runs (spin-polarised): from 10 s (16 atoms, 144 k-points, light settings) to 1.8 min (16 atoms, 140 k-points, light settings) on 16 vCPUs, summing to 7.0 min.", "r²SCAN relaxation, 2 runs (16 atoms, 180 k-points, spin-polarised, 7 steps): 6.7 to 7.0 min each on 16 vCPUs (Intel Xeon).", "r²SCAN single point with band energies (16 atoms, 352 k-points, bands at 210 k-points, spin-polarised): 26 s on 16 vCPUs (AMD EPYC).", "Together these used 8.1 vCPU-hours."]}}